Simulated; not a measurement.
{"formula": "Y6MoO12", "space_group": "R-3", "property": "point defect", "of": {"defect": "interstitial Y"}, "method": {"name": "HSE06 supercell at one k-point, with the atoms relaxed from where r²SCAN left them after a search in PBEsol, and corrected for its size", "program": "VASP 6.6.1, with our DFT code for the band gap and the permittivities, and pydefect 0.10.1 for the correction", "known_error": "This sort of defect wasn't checked systematically, but donors' levels deeper than 0.1 eV were 0.3 eV from measured ones on average, and anion vacancies' 0.5 eV; those tests had no relaxation in the hybrid."}, "notes": ["Charges from +3 to +1 were calculated, in a supercell of 76 atoms whose images lie 9.8 Å apart. There, at one mean-value k-point, away from Γ, VASP relaxed 15 defect structures with PBEsol, and then, with r²SCAN, the best at each charge that the defect held. A relaxation stops, often at its first step in the second functional, once it is predicted to gain under 4 meV more in the first or 8 meV in the second, and that gain is counted. One that runs out of steps may have up to 50 meV left. The size correction (after Kumagai and Oba) uses a static permittivity of 18 to 32 by axis.", "Each charge's spin was chosen at a k-point that splits degenerate levels, and in PBEsol unless another came close there, so a higher one may be the true one. Only its likeliest places were calculated, so a lower one may have been missed. Only the nearest neighbours are listed, so longer bonds may be left out.", "In such a compound of Mo, HSE06's gap may be too wide as well as too narrow, and the levels' depths err with it.", "The remaining notes are on the crystal's structure and ground state.", "The gap in r²SCAN is typically 20 to 30% too narrow, by our tests."], "caution": "Some of these results are doubtful; see the notes after them.", "structure": {"cell": {"a": 9.75, "c": 9.326}, "sites": [["Y", "18f", 0.0424, 0.2551, 0.6439], ["Mo", "3a", 0, 0, 0], ["O", "18f", 0.032, 0.2235, 0.4003], ["O", "18f", 0.038, 0.1828, 0.8879]], "relaxed_in": "r²SCAN", "starting_structure": "a calculated one from the Materials Cloud three-dimensional crystals database, as copied in the data set Massive Atomic Diversity"}, "values": {"host_band_gap_eV": 3.85, "stable_charges": [3, 2, 1, 0], "further_charges_may_be_stable": true, "transition_levels": [{"charges": "+3/+2", "above_valence_band_eV": 2.44, "below_conduction_band_eV": 1.41}, {"charges": "+2/+1", "above_valence_band_eV": 3.43, "below_conduction_band_eV": 0.43}, {"charges": "+1/0", "above_valence_band_eV": null, "below_conduction_band_eV": null}], "capture_of_a_carrier": {"charge_before": 2, "captures": "hole", "zero_phonon_line_eV": 2.44, "relaxation_energy_eV": 0.99, "mean_phonon_energy_meV": 75, "huang_rhys_factor": 13.2, "classical_barrier_to_nonradiative_capture_eV": 0.53, "emission_peak_if_radiative_eV": 1.45, "emission_width_at_300_K_eV": 0.68}}, "ground_state": {"method": "r²SCAN", "program": "our DFT code", "energy_above_hull_meV_per_atom": 0, "magnetic_order": "none"}, "notes_on_the_results": {"notes": ["VASP then relaxed the perfect cell and three of the defect's structures in HSE06, on the same lattice. The perfect cell's atoms moved by up to 0.02 Å, which gained 0.09 eV, and the defect's structures were given the same moves beforehand. The valence-band top is the perfect cell's highest level, moved by r²SCAN's step from its k-point to the true top. The gap of 3.85 eV is HSE06's by our DFT code on r²SCAN's structure, plus the 0.21 eV by which relaxing widened it at the cell's k-point.", "With r²SCAN, VASP also ran the states that are stable or nearly so in a larger supercell, of 152 atoms whose images lie 12.9 Å apart, but not every run there finished and came to rest. So they all keep the first cell's energies.", "As the Fermi level rises through the gap, the defect's charge goes from +3 to +2, then +1, then 0. (+3/+2) lies 2.44 eV above the valence-band top and 1.41 eV below the conduction-band bottom. (+2/+1) lies 3.43 eV above the valence-band top and 0.43 eV below the conduction-band bottom. (+1/0) isn't settled: at a charge of 0, its electron might trap itself in so polar a crystal, and no distortion that would trap it was calculated. It isn't known whether the defect can turn negative.", "Counting from the valence-band top, the study from r²SCAN's energies, in HSE06's gap of 3.64 eV on r²SCAN's structure, has (+3/+2) at 2.51 eV; (+2/+1) at 3.43 eV; (+1/0) not settled.", "At a charge of +3, it has 6 O at 2.21 Å. At a charge of +2, with one unpaired electron and 76% of the atoms' spin on one Mo, it has 6 O at 2.20 to 2.25 Å. At a charge of +1, it has 6 O at 2.20 to 2.31 Å and 1 Mo at 2.63 Å.", "The defect's own relaxation in HSE06 gained 0.02 eV at +3, 0.02 eV at +2 and 0.12 eV at +1.", "At a charge of +2 the defect can capture a hole from the valence-band top, which frees 2.44 eV. The atoms then move, by 1.6 amu^½ Å in mass-weighted distance, and give 0.99 eV to phonons, so the emission peaks at 1.45 eV. Of that relaxation, 0.29 eV is the correction for the cell's size, mostly for the ions' polarisation beyond it. The motion and its forces are only those within the cell. By the forces that set off that motion, the phonons' mean energy is 75 meV, and so the Huang–Rhys factor is 13. That makes the band 0.64 eV wide at half its height in the cold, and 0.68 eV at 300 K. The two states' parabolas cross 0.53 eV up, which is the classical barrier to capture without light. Any error in HSE06's gap passes into these energies. Stiff modes rule the phonons' mean energy, so the Huang–Rhys factor is a lower bound. In our one test, HSE06 put the emission of C in GaN 0.6 eV too low."]}, "run_times": {"this_property": ["Our DFT code, r²SCAN single point (19 atoms, 54 k-points): 7 s on 4 vCPUs (Intel Xeon 6975P-C).", "Our DFT code, HSE06 single point with band energies (19 atoms, 54 k-points, bands at 5 k-points): 1.8 min on 16 vCPUs (AMD EPYC).", "Our DFT code, r²SCAN single point with band energies (19 atoms, 100 k-points, bands at 4 k-points): 10 s on 4 vCPUs (Intel Xeon Platinum 8488C).", "Our DFT code, r²SCAN DFPT Γ-point phonons, permittivity and Born charges with their ground state (19 atoms, 81 k-points, further k-points of its own for the field's response): 40 s on 16 vCPUs (AMD EPYC).", "pydefect, finite-size charge corrections, 25 runs: 2 to 3 s each on 4 vCPUs, summing to 61 s.", "Its runs, timed or not, include those on the perfect crystal, and the semilocal search for the defect's structures."]}}